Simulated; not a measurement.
{"material": "amorphous SiO₂/largely crystalline HfO₂ with an oxide layer of 75% Ac and 25% Y", "family": "dipole layers between amorphous silica and largely crystalline hafnia", "design": {"dopant": "Y", "codopant": "Ac", "share": 75}, "added_cations_1e14_per_cm2": {"Ac": 5.44, "Y": 1.81}, "method": "Learned potentials made this structure. NEP89 quenched the two films, and PET-MAD relaxed them, and then, with every mass set to 25 u, melted the middle of the stack at 5000 K, held it at 3200 K for 4.5 ps, cooled it to 1400 K in 9 ps and then to 100 K, and relaxed it. r²SCAN at 500 eV (PAW, Γ point, dipole correction) then relaxed it for up to 12 steps, towards 0.12 eV/Å. Atoms tagged 0 stayed where the potentials put them, and those tagged 2 moved as one body. The undoped stacks' and crystalline oxides' values were calculated beforehand in the DFT code, with the same PAW files. A threshold shift is the vacuum step of a blank, which is the same stack with a layer of HfO₂, less this stack's.", "check_against_measurements": "This method missed its check: for six elements, differences between mean shifts were 0.32 V off, where 0.25 was allowed and predicting no change gives 0.44. That supports a large change's direction, and not its size. The other quantities are unchecked. No measured shift was compared for Ac. Measured with Y alone, in other stacks: −0.14 V for 0.1 nm of its oxide, and −0.22 V for 0.7 nm (Zheng et al., IEEE Transactions on Electron Devices, 2022).", "limits": "There is no silicon channel, gate metal or fixed charge, and the layer was put at the interface by hand. The potentials have no explicit long-range electrostatics. PET-MAD's energies favour large dipoles more than r²SCAN's do, so it probably exaggerates differences between layers. The slab's free faces can set its gap. The melt's height is fixed by an assumed volume for each oxide, which the added thickness mostly repeats.", "note": "This is one small glass. Its step scatters from glass to glass by 0.6 to 1.2 V, depending on the layer, so only the mean of many is a prediction. A state's shares are as the DFT code divides it among the atoms, and another division would give other shares.", "zero_of_the_shifts": "The blank only adds HfO₂ to HfO₂, which should shift nothing, yet its vacuum step lies 0.26 ± 0.05 V from that of the stack with no layer, for an unknown cause. So the zero of these shifts is unsure by about that much, and those from the blank were mostly more negative than the measured ones.", "threshold_shift_of_all_cells_V": {"mean": -0.555, "standard_error": 0.07, "cells": 128, "mean_from_the_stack_with_no_layer": -0.291}, "r2SCAN": {"vacuum_step_hafnia_less_silica_eV": -1.672, "slab_gap_eV": 3.76, "highest_filled_state_shares": {"O": 0.94, "Si": 0.01, "Hf": 0.03, "Ac": 0.02, "Y": 0.0}, "lowest_empty_state_shares": {"O": 0.41, "Si": 0.0, "Hf": 0.59, "Ac": 0.0, "Y": 0.0}, "threshold_shift_V": 0.113, "largest_force_left_eV_per_angstrom": 0.139, "dopants": {"Ac": {"effective_coordination_number": 5.73, "oxygen_bond_angstrom": 2.546, "share_of_its_oxygens_on_Si": 0.55, "share_of_its_oxygens_on_Hf": 0.45}, "Y": {"effective_coordination_number": 5.57, "oxygen_bond_angstrom": 2.262, "share_of_its_oxygens_on_Si": 0.83, "share_of_its_oxygens_on_Hf": 0.08}}, "Si_O_Si_bridges": 40, "oxygens_on_one_Si": 16, "O_O_bonds": 0}, "structure_from_the_learned_potentials": {"cell_angstrom": [10.5, 10.5, 30.0], "elements": "O O Si O O O O Si Si O O Si O O O Si O O Si Si Si O O Si O O O Si O O Si Si O O O O O Si Si O O O Si Si O O Si O O Si O O O O O O O O O Si O Si Si O O O O Si Si O O Si O Hf O Hf O Hf Hf O O Hf Hf O O O O Hf O O O O O O O Hf O Hf O Hf O Hf O O Hf O O Hf O O O Hf O Hf O O O O O Hf O O O Hf O O O O Hf Hf O Hf Hf Hf O O O Hf O O O O O Hf O O O Ac O Ac O Y O O O Ac O Y O O Ac Ac Ac O", "tags": "01110100010100111001001000001100110001001010111011101010000110101111011111221112112122221122211211111212211122222222111112111212122112122221122211111111111111111111", "positions_angstrom": [[2.293, 9.936, 7.298], [7.908, 0.565, 9.97], [4.266, 7.88, 11.718], [2.731, 5.312, 10.917], [10.026, 10.475, 7.504], [7.747, 7.325, 13.032], [7.614, 9.796, 6.195], [3.198, 8.731, 6.704], [0.568, 2.601, 8.772], [6.286, 0.881, 13.915], [9.346, 1.275, 5.407], [5.42, 1.268, 15.245], [1.461, 1.271, 8.779], [9.196, 4.045, 5.538], [7.486, 4.732, 12.477], [6.249, 6.35, 9.889], [8.596, 1.525, 12.226], [6.15, 9.936, 8.35], [1.002, 10.329, 8.198], [0.066, 3.099, 15.839], [3.392, 6.002, 7.58], [3.493, 7.612, 7.857], [1.279, 2.02, 15.639], [0.441, 7.893, 5.904], [5.853, 1.203, 6.389], [0.282, 7.858, 7.545], [1.754, 5.787, 7.647], [6.083, 5.442, 6.846], [7.763, 6.497, 10.519], [5.507, 0.263, 10.836], [0.398, 6.431, 8.356], [9.341, 2.633, 6.327], [5.667, 4.979, 10.546], [3.544, 2.815, 10.401], [2.081, 8.043, 5.632], [0.166, 2.857, 7.23], [4.703, 9.292, 6.222], [2.938, 4.14, 9.792], [6.062, 10.117, 6.734], [10.09, 9.16, 5.323], [3.152, 4.035, 13.203], [6.029, 2.026, 8.85], [2.923, 5.45, 12.511], [9.2, 10.286, 6.098], [0.927, 9.451, 9.607], [1.404, 3.854, 9.309], [0.241, 6.974, 13.05], [9.614, 5.577, 7.76], [10.207, 7.369, 14.538], [6.559, 3.92, 11.341], [9.924, 2.286, 9.868], [6.267, 6.156, 8.289], [5.814, 2.922, 12.316], [4.55, 5.86, 6.379], [1.681, 6.251, 13.256], [10.116, 6.56, 5.392], [7.469, 5.895, 6.073], [5.995, 3.833, 6.85], [8.076, 2.392, 7.307], [6.325, 0.562, 9.505], [3.951, 1.804, 14.732], [9.087, 5.544, 6.184], [8.59, 1.905, 10.653], [3.85, 4.76, 8.55], [2.826, 8.242, 11.013], [4.792, 8.986, 12.772], [5.359, 7.57, 10.513], [1.24, 8.227, 10.599], [6.465, 2.39, 7.332], [7.672, 3.232, 10.413], [0.657, 6.857, 9.884], [8.21, 6.157, 12.074], [6.456, 5.087, 20.987], [8.128, 0.644, 20.546], [4.719, 0.534, 22.668], [8.211, 1.796, 24.247], [9.742, 1.867, 20.354], [1.222, 6.044, 20.552], [2.958, 3.486, 19.168], [6.457, 2.947, 24.676], [7.833, 7.474, 19.57], [6.466, 8.787, 18.869], [9.957, 4.381, 23.144], [9.479, 3.109, 14.686], [4.718, 5.784, 22.662], [9.964, 0.505, 24.621], [1.208, 0.539, 22.663], [4.713, 7.043, 24.244], [1.329, 2.12, 18.959], [6.477, 9.791, 20.998], [9.966, 8.196, 24.674], [8.214, 8.512, 22.861], [4.716, 8.51, 22.855], [6.52, 1.768, 20.117], [8.41, 4.585, 18.936], [4.712, 1.796, 24.247], [4.552, 4.792, 18.926], [4.612, 5.917, 20.572], [10.002, 9.88, 20.945], [8.337, 7.52, 15.624], [3.6, 2.846, 17.386], [1.208, 1.796, 24.246], [7.301, 8.966, 14.867], [1.208, 3.263, 22.854], [1.21, 7.047, 24.241], [3.052, 8.552, 17.188], [1.195, 9.908, 18.924], [10.133, 3.413, 19.119], [6.468, 0.505, 24.618], [4.711, 3.258, 22.852], [2.96, 5.754, 24.606], [9.964, 9.633, 23.147], [8.207, 5.789, 22.663], [2.959, 4.377, 23.142], [8.208, 3.262, 22.856], [1.202, 5.787, 22.661], [1.257, 7.409, 18.935], [1.264, 4.73, 18.917], [4.936, 7.566, 19.455], [9.86, 8.515, 19.196], [2.932, 4.639, 20.995], [2.961, 8.194, 24.672], [3.33, 1.959, 20.403], [4.873, 0.721, 20.574], [10.047, 4.59, 20.98], [6.462, 5.754, 24.62], [9.994, 7.118, 20.674], [6.461, 8.196, 24.677], [3.023, 8.587, 19.313], [6.467, 9.629, 23.15], [8.219, 0.538, 22.665], [1.162, 0.694, 20.472], [8.32, 5.806, 20.554], [6.46, 4.381, 23.146], [9.58, 7.862, 17.257], [9.959, 2.948, 24.674], [2.961, 0.504, 24.614], [8.213, 7.044, 24.248], [2.96, 2.945, 24.672], [4.635, 10.078, 18.939], [0.941, 4.498, 15.886], [1.213, 8.513, 22.85], [9.958, 5.755, 24.616], [2.964, 9.629, 23.147], [4.142, 6.545, 12.683], [6.293, 2.559, 15.81], [5.004, 10.498, 16.142], [7.25, 9.667, 12.544], [6.576, 7.933, 17.134], [1.392, 6.731, 16.567], [2.906, 7.164, 20.798], [7.64, 2.77, 13.844], [0.427, 8.271, 12.036], [9.794, 5.917, 12.259], [8.254, 9.965, 18.91], [4.929, 8.021, 15.427], [7.391, 5.8, 15.731], [3.004, 3.79, 15.377], [9.762, 2.919, 17.249], [3.629, 5.86, 15.875], [3.932, 1.514, 12.182], [6.517, 4.417, 17.396], [2.677, 0.648, 16.982], [2.888, 9.93, 20.95]]}, "structure_after_r2SCAN": {"cell_angstrom": [10.5, 10.5, 30.0], "elements": "O O Si O O O O Si Si O O Si O O O Si O O Si Si Si O O Si O O O Si O O Si Si O O O O O Si Si O O O Si Si O O Si O O Si O O O O O O O O O Si O Si Si O O O O Si Si O O Si O Hf O Hf O Hf Hf O O Hf Hf O O O O Hf O O O O O O O Hf O Hf O Hf O Hf O O Hf O O Hf O O O Hf O Hf O O O O O Hf O O O Hf O O O O Hf Hf O Hf Hf Hf O O O Hf O O O O O Hf O O O Ac O Ac O Y O O O Ac O Y O O Ac Ac Ac O", "tags": "01110100010100111001001000001100110001001010111011101010000110101111011111221112112122221122211211111212211122222222111112111212122112122221122211111111111111111111", "positions_angstrom": [[2.293, 9.936, 7.298], [7.905, 0.563, 9.944], [4.228, 7.859, 11.728], [2.731, 5.297, 10.867], [10.026, 10.475, 7.504], [7.157, 7.246, 13.111], [7.614, 9.796, 6.195], [3.198, 8.731, 6.704], [0.568, 2.601, 8.772], [6.286, 0.818, 13.746], [9.346, 1.275, 5.407], [5.516, 1.204, 15.122], [1.461, 1.271, 8.779], [9.196, 4.045, 5.538], [7.442, 4.676, 12.5], [6.2, 6.343, 9.899], [8.726, 1.483, 12.18], [6.15, 9.936, 8.35], [1.002, 10.329, 8.198], [0.103, 3.178, 15.897], [3.392, 6.002, 7.58], [3.493, 7.612, 7.857], [1.292, 2.088, 15.626], [0.441, 7.893, 5.904], [5.853, 1.203, 6.389], [0.282, 7.858, 7.545], [1.754, 5.787, 7.647], [6.083, 5.442, 6.846], [7.673, 6.554, 10.605], [5.499, 0.224, 10.808], [0.398, 6.431, 8.356], [9.341, 2.633, 6.327], [5.658, 4.945, 10.528], [3.555, 2.78, 10.354], [2.081, 8.043, 5.632], [0.166, 2.857, 7.23], [4.703, 9.292, 6.222], [2.946, 4.108, 9.775], [6.062, 10.117, 6.734], [10.09, 9.16, 5.323], [3.099, 4.0, 13.159], [6.029, 2.026, 8.85], [2.877, 5.415, 12.463], [9.2, 10.286, 6.098], [0.915, 9.455, 9.609], [1.402, 3.853, 9.294], [0.219, 7.038, 13.097], [9.614, 5.577, 7.76], [10.374, 7.462, 14.623], [6.525, 3.886, 11.345], [9.915, 2.298, 9.839], [6.267, 6.156, 8.289], [5.801, 2.874, 12.306], [4.55, 5.86, 6.379], [1.586, 6.175, 13.14], [10.116, 6.56, 5.392], [7.469, 5.895, 6.073], [5.995, 3.833, 6.85], [8.076, 2.392, 7.307], [6.313, 0.565, 9.498], [4.033, 1.817, 14.717], [9.087, 5.544, 6.184], [8.601, 1.892, 10.628], [3.85, 4.76, 8.55], [2.786, 8.227, 11.021], [4.745, 8.967, 12.78], [5.258, 7.542, 10.472], [1.211, 8.223, 10.605], [6.465, 2.39, 7.332], [7.665, 3.207, 10.436], [0.616, 6.854, 9.892], [7.951, 6.212, 12.215], [6.909, 5.25, 20.969], [8.541, 0.898, 20.508], [5.163, 0.752, 22.625], [8.655, 2.014, 24.204], [10.148, 2.104, 20.372], [1.65, 6.227, 20.508], [3.358, 3.631, 19.064], [6.901, 3.165, 24.632], [8.273, 7.72, 19.553], [6.871, 9.032, 18.857], [10.401, 4.599, 23.101], [9.389, 3.27, 14.853], [5.162, 6.002, 22.619], [10.408, 0.723, 24.578], [1.652, 0.757, 22.62], [5.157, 7.261, 24.201], [1.679, 2.324, 18.928], [6.894, 10.024, 20.98], [10.411, 8.414, 24.631], [8.658, 8.73, 22.817], [5.16, 8.728, 22.812], [6.907, 1.969, 20.044], [8.891, 4.888, 18.883], [5.156, 2.014, 24.204], [5.057, 4.804, 18.875], [5.069, 6.014, 20.47], [10.444, 10.105, 20.932], [8.614, 7.868, 15.832], [3.819, 2.913, 17.292], [1.653, 2.014, 24.202], [8.017, 9.238, 14.66], [1.652, 3.481, 22.811], [1.654, 7.265, 24.197], [3.401, 8.553, 17.196], [1.681, 10.12, 18.918], [10.538, 3.614, 19.105], [6.912, 0.723, 24.575], [5.155, 3.476, 22.809], [3.405, 5.972, 24.563], [10.408, 9.851, 23.104], [8.651, 6.007, 22.62], [3.404, 4.595, 23.098], [8.653, 3.48, 22.813], [1.647, 6.005, 22.617], [1.615, 7.62, 18.98], [1.688, 4.927, 18.855], [5.416, 7.676, 19.37], [10.263, 8.733, 19.256], [3.368, 4.793, 20.941], [3.405, 8.412, 24.629], [3.685, 2.103, 20.344], [5.268, 0.904, 20.525], [10.481, 4.785, 20.947], [6.906, 5.972, 24.577], [10.412, 7.31, 20.722], [6.905, 8.413, 24.634], [3.462, 8.72, 19.247], [6.911, 9.847, 23.106], [8.663, 0.756, 22.622], [1.634, 0.908, 20.428], [8.748, 6.038, 20.508], [6.904, 4.598, 23.103], [10.012, 8.182, 17.314], [10.403, 3.166, 24.631], [3.405, 0.722, 24.571], [8.657, 7.262, 24.205], [3.404, 3.163, 24.629], [5.049, 10.237, 18.914], [1.007, 4.557, 15.982], [1.658, 8.731, 22.807], [10.402, 5.973, 24.573], [3.408, 9.847, 23.104], [4.085, 6.511, 12.667], [6.465, 2.437, 15.684], [5.108, 10.415, 15.982], [7.314, 9.621, 12.412], [7.015, 8.52, 17.036], [1.622, 6.831, 16.581], [3.381, 7.288, 20.71], [7.719, 2.648, 13.75], [0.406, 8.313, 12.045], [9.541, 6.141, 12.452], [8.68, 10.206, 18.925], [5.26, 7.816, 15.308], [7.472, 6.178, 15.951], [3.075, 3.821, 15.333], [9.834, 2.977, 17.352], [3.726, 5.894, 15.738], [3.906, 1.45, 12.179], [7.091, 4.262, 17.293], [2.868, 0.667, 16.837], [3.347, 10.095, 20.944]]}, "run_times": ["melt and quench of 2 cells with the learned potential PET-MAD, 64 runs (164 atoms): 2,298 to 8,428 s each on 4 vCPUs (AMD EPYC, Intel Xeon).", "r²SCAN relaxation, 128 runs (164 atoms): 363 to 3,059 s each on 16 vCPUs (AMD EPYC, Intel Xeon).", "HSE06 single point, 4 runs (164 atoms): 1,008 to 1,417 s each on 16 vCPUs (AMD EPYC, Intel Xeon)."]}